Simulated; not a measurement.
{"formula": "BaCrF6", "space_group": "C2/m", "property": "surface energy and band edges", "of": {"face": "(1 1 -1)", "termination": "2 F, with BaCrF2 at 1.27 Å beneath it as cut"}, "method": {"name": "r²SCAN+U (U = 1 eV on Cr) on a slab, with HSE06 for the band edges that are marked so", "program": "dft", "known_error": "Magnets with a gap are untested, and on ten faces of other crystals ionisation energies were on average 0.8 eV too low in r²SCAN and 0.4 eV off in HSE06, and up to 1.7 and 1.1 too low. No slab in those tests had a U."}, "notes": ["The slab was started in the crystal's magnetic order, and no other was tried at the face.", "The band edges are the crystal's own, and leave out the face's states in the gap.", "The moments are sizes, for each element's outermost atoms, however deep those lie. Each is within a sphere whose radius is about 0.4 of its atom's shortest bond, so a change in that bond at the face changes the value by that alone.", "The cut breaks 13.2 Ba–F (2.75 to 2.81 Å) bonds per nm², for the two new faces together.", "The slab is bare and stoichiometric. A learned potential (PET-OMat) chose its cut and starting positions, from which r²SCAN+U relaxed it, with its middle held. A reconstruction may have been missed.", "The remaining notes are on the crystal's structure and ground state.", "In our tests on five chlorides and bromides, the gap in r²SCAN with a U was up to 1.5 eV too narrow. We have tested no fluoride, whose gap may be several eV too narrow.", "r²SCAN+U can choose the wrong magnetic order, or give one to a crystal that really has none.", "With a U, an order of the d orbitals can distort a crystal far more than it really does."], "caution": "Some of these results are doubtful; see the notes after them.", "values": {"surface_energy_J_per_m2": 0.26, "ionisation_energy_eV": 8.12, "electron_affinity_eV": 7.05, "ionisation_energy_hse06_eV": 9.59, "electron_affinity_hse06_eV": 6.51, "gap_at_face_eV": 0.84, "filled_surface_states_above_valence_top_eV": 0.22, "tensile_surface_stress_averaged_over_directions_N_per_m": 0.8, "outer_atoms_move_out_from_slab_middle_A": {"F": 0.01}, "moment_within_spheres_of_topmost_atoms_μB": {"Cr": 1.6}, "their_moment_within_spheres_in_the_crystal_μB": {"Cr": 1.62}}, "structure": {"cell": {"a": 6.433, "b": 7.43, "c": 4.774, "beta": 102.79}, "sites": [["Ba", "2a", 0, 0, 0], ["Cr", "2d", 0, 0.5, 0.5], ["F", "4i", 0.2289, 0, 0.577], ["F", "8j", 0.0949, 0.3299, 0.7697]], "relaxed_in": "r²SCAN+U (U = 1 eV on Cr)", "starting_structure": "a measured one from the Crystallography Open Database", "slab": {"atoms": 40, "thickness_A": 18.3, "surface_cell": {"a": 4.91, "b": 6.34, "gamma": 102.7}}}, "ground_state": {"method": "r²SCAN+U", "program": "dft", "energy_above_hull_meV_per_atom": 0, "magnetic_order": "ferromagnetic", "kind_of_order_is_decided_in_this_method": false}, "notes_on_the_results": {"notes": ["In HSE06 the crystal and the slab may have their open shells in different states, so its band edges are less sure.", "In the slab's middle, the orbitals that have a U started from the crystal's own filling. Near its faces they went on from a thinner slab's, which had started from that too. The free atoms were slightly shaken. Some or all of the outer Cr ions ended in another filling than the crystal's. The outer ions' other fillings weren't searched, and one may lie lower.", "The remaining notes are on the crystal's structure and ground state.", "The crystal's relaxation began in space group R-3m with 8 atoms in the primitive cell, and didn't keep that symmetry.", "Learned potentials relaxed some other structures of this formula and put them higher, and DFT didn't calculate them, so one may still be lower.", "The magnetic order is undecided, since the lowest states are too close to rank with confidence.", "The gap depends on the order: in r²SCAN+U and on the same k-points, another state, with opposed spins and no net moment, has a gap that is 0.10 eV wider."]}, "run_times": {"this_property": ["The learned potential PET-OMat, first guess at the structure, which DFT may not use (8 atoms): 12 s on 4 vCPUs (AMD EPYC).", "The learned potential PET-OMat, screening and relaxations of candidate slabs, 3 runs (at most 96 atoms): from 43 s (1 face) to 4.8 min (15 faces) on 16 vCPUs, summing to 7.1 min.", "r²SCAN+U relaxation in a fixed cell, 8 runs (spin-polarised): from 20 s (8 atoms, 140 k-points, 6 steps) to 3.2 min (40 atoms, 20 k-points, cell with vacuum, 8 steps) on 16 vCPUs (AMD EPYC), summing to 12 min.", "r²SCAN+U single point, 5 runs (8 atoms, spin-polarised): from 15 s (140 k-points) to 36 s (300 k-points) on 4 vCPUs (AMD EPYC), summing to 1.9 min.", "r²SCAN+U single point, 6 runs (spin-polarised): from 15 s (8 atoms, 340 k-points) to 2.4 min (40 atoms, 30 k-points, cell with vacuum) on 16 vCPUs (AMD EPYC), summing to 6.7 min.", "r²SCAN+U single point with band energies (40 atoms, 30 k-points, bands at 29 k-points, spin-polarised, cell with vacuum): 3.3 min on 16 vCPUs (AMD EPYC).", "r²SCAN+U single point with band energies (8 atoms, 75 k-points, bands at 1 k-point, spin-polarised): 11 s on 4 vCPUs (AMD EPYC).", "HSE06 single point with band energies (8 atoms, 75 k-points, bands at 3 k-points, spin-polarised): 36 s on 16 vCPUs (AMD EPYC).", "HSE06 single point (24 atoms, 12 k-points, spin-polarised, cell with vacuum): 63 min on 16 vCPUs (AMD EPYC).", "Together these used 25 vCPU-hours.", "These runs were for 3 cuts of its faces together."]}}